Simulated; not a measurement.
{"formula": "La5CoRh", "space_group": "P2_1/m", "property": "Bader charges", "method": {"name": "r²SCAN, with Bader's analysis of the density", "program": "our DFT code", "known_error": "In our tests on over 100 crystals, our DFT code's and VASP's mean charges of an element differed by 0.01 e in the median, and by about 0.3 e at most, in perchlorates, where our DFT code's match a calculation with all the electrons."}, "notes": ["Sites are numbered by element in the order of the structure's list, and are given only where an element's atoms differ by 0.05 e or more.", "A Bader charge is not an oxidation state: in a salt it's usually smaller, and in an alloy it also counts how the atoms share the space.", "Our own script averages the atoms' charges, and gives any maximum of the density on a bond between two like atoms of a non-metal or metalloid to those atoms.", "Electrons between the atoms, as in an electride, count as an atom's unless the density has a maximum there.", "The remaining notes are on the crystal's structure and ground state.", "r²SCAN puts the magnetic metals Cr, Fe and Co too low in energy beside many of their compounds, so one that has been made can seem unstable, most of all where that element is among its competing phases."], "caution": "The crystal's structure or ground state is in some doubt; see the notes after the results.", "values": {"mean_charges_e": {"La": 0.72, "Co": -1.63, "Rh": -1.96}, "charges_of_unlike_sites_e": {"La1": 0.63, "La2": 0.6, "La3": 0.71, "La4": 0.85, "La5": 0.81}, "mean_basin_volumes_Å3": {"La": 33.0, "Co": 25.5, "Rh": 32.0}}, "structure": {"cell": {"a": 7.493, "b": 3.965, "c": 14.995, "beta": 93.25}, "sites": [["La", "2e", 0.0784, 0.25, 0.211], ["La", "2e", 0.1214, 0.25, 0.6039], ["La", "2e", 0.4199, 0.25, 0.7984], ["La", "2e", 0.6353, 0.25, 0.5901], ["La", "2e", 0.7858, 0.25, 0.0131], ["Co", "2e", 0.0784, 0.25, 0.8745], ["Rh", "2e", 0.619, 0.25, 0.3736]], "relaxed_in": "r²SCAN", "starting_structure": "a calculated one from the Alexandria database"}, "ground_state": {"method": "r²SCAN", "program": "our DFT code", "energy_above_hull_meV_per_atom": 62, "magnetic_order": "ferromagnetic", "kind_of_order_is_decided_in_this_method": false}, "notes_on_the_results": {"notes": ["The remaining notes are on the crystal's structure and ground state.", "The magnetic order is undecided, since a rougher run with opposed spins, which are slight within the atomic spheres, ended near or below parallel spins and wasn't followed up. DFT often gives a metal weak moments that the real one lacks, so this one's may not be real."]}, "run_times": {"this_property": ["Our DFT code, r²SCAN single point with Bader charges (14 atoms, 216 k-points, spin-polarised): 2.8 min on 16 vCPUs (Intel Xeon)."]}}